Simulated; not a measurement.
{"formula": "Rb2CmO3", "space_group": "C2/m", "property": "magnetic ground state among collinear orders", "method": {"name": "r²SCAN", "program": "dft", "known_error": "On compounds of Ce, Yb and the actinides in our tests, it told rightly whether a magnet has a net moment or is an antiferromagnet in 29 of 41, and gave moments to 30 of 43 that have no magnetic order."}, "notes": ["The moments are spins alone, and a site's is that within a sphere whose radius is about 0.4 of its atom's shortest bond.", "A label such as O1 counts that element's sites, in the structure's order.", "The values with spin–orbit coupling rest on a further run, with no atom moved and the spins started along c. All the others leave it out.", "The polarisation is averaged over about 0.1 eV.", "Nearly all the compounds of Cm from which the hull is built are copies of like elements' compounds, so a missing competing phase is likelier than usual.", "A partly filled 5f shell has several states in r²SCAN, and a calculation can end in one that is up to 0.1 eV per atom above the lowest, with another gap and another ranking of the magnetic orders.", "The moments on curium are the spins alone, without the orbital moment, which opposes the spin and is usually as large or larger. The real moments on curium, and their order, may be quite different, or they may vanish.", "r²SCAN can choose the wrong magnetic order in a metal."], "caution": "Some of these results are doubtful; see the notes after them.", "structure": {"cell": {"a": 6.321, "b": 10.907, "c": 6.92, "beta": 108.16}, "sites": [["Rb", "2a", 0, 0, 0], ["Rb", "2d", 0, 0.5, 0.5], ["Rb", "4g", 0, 0.3448, 0], ["Cm", "4h", 0, 0.1672, 0.5], ["O", "4i", 0.1673, 0, 0.6858], ["O", "8j", 0.2347, 0.1992, 0.3104]], "relaxed_in": "r²SCAN", "starting_structure": "a guess, made by putting other elements into another crystal's structure, with its cell estimated from like compounds, by learned potentials and a fit to DFT's volumes"}, "values": {"magnetic_order": "ferromagnetic", "kind_of_order_is_decided_in_this_method": true, "net_moment_μB_per_formula_unit": 6.0, "magnetisation_T": 0.62, "site_moments_μB": {"Cm": 5.9, "O1": -0.16, "O2": -0.16}, "spin_polarisation_at_fermi_level_percent": 100, "whole_band_gap_of_the_insulating_spin_eV": 4.13, "with_spin_orbit": {"sizes_of_spin_moments_μB": {"Cm": 5.66, "O": 0.13}, "net_spin_moment_μB_per_formula_unit": 5.83}, "without_it_on_the_same_k_points": {"sizes_of_spin_moments_μB": {"Cm": 5.9, "O": 0.16}, "net_spin_moment_μB_per_formula_unit": 6.0}, "list_of_orders": [{"order": "parallel spins", "energy_meV_per_magnetic_atom": 0}, {"order": "spins opposed in none of the Cm–Cm pairs at 3.64 Å and all at 6.89 Å", "energy_meV_per_magnetic_atom": 8.4}, {"order": "spins opposed in 1/3 of the Cm–Cm pairs at 3.64 Å and all at 6.89 Å", "energy_meV_per_magnetic_atom": 79}, {"order": "spins opposed in 1/3 of the Cm–Cm pairs at 3.64 Å and 1/4 at 6.89 Å", "energy_meV_per_magnetic_atom": 81}, {"order": "spins opposed in all of the Cm–Cm pairs at 3.64 Å and all at 6.89 Å", "energy_meV_per_magnetic_atom": 163}]}, "ground_state": {"method": "r²SCAN", "program": "dft", "energy_above_hull_meV_per_atom": 8}, "notes_on_the_results": {"notes": ["By their coarse meshes of k-points, the list's energies can be several meV off.", "This is the lowest state found from 13 collinear starts. The list's distances and energies, per Cm, are from rougher runs with fewer k-points, on the structure relaxed from parallel spins. With the full k-points, and relaxed only where that promised a gain, the best other state lies 8.5 meV per Cm higher. The list leaves out further states, from +81 up.", "It is a half-metal, with its gap in the minority spin. r²SCAN puts the filled 5f levels of curium too high and the empty ones too low, which can close a gap, and then makes its magnetic order and spin polarisation unreliable. Such salts are usually insulators, so the real crystal may well have a gap."]}}